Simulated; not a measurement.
{"formula": "LiTlPu2S4", "space_group": "Cmcm", "property": "effective masses", "method": {"name": "r²SCAN without spin–orbit coupling or phonons, as the bare bands' conductivity masses, averaged over each edge's carriers at 300 K", "program": "The DFT code and BoltzTraP2 26.3.1"}, "notes": ["A carrier's mass is the harmonic mean over directions.", "The distance to the next band is the least at one k-point, among the states within 0.1 eV of the edge.", "The moments are held in their order, which a real crystal may have lost at 300 K. Another order, even of nearly the same energy, can halve or double a heavy mass.", "Values are capped at 50 mₑ. A heavier mass is only rough, and the interpolation's noise can make it far too light.", "In reality an actinide's 5f bands are much changed by spin–orbit coupling and by correlation, which are left out, so the figures for any edge that is made of them are only a rough guide.", "The remaining notes are on the crystal's structure and ground state.", "A partly filled 5f shell has several states in r²SCAN, and a calculation can end in one that is up to 0.1 eV per atom above the lowest, with another gap and another ranking of the magnetic orders.", "r²SCAN puts the filled 5f levels of plutonium too high and the empty ones too low, so the real gap may be much wider than r²SCAN's.", "With spin–orbit coupling a gap in r²SCAN is usually too narrow, so it needn't be nearer the real one than the gap without.", "r²SCAN can choose the wrong magnetic order, or give one to a crystal that really has none."], "caution": "Some of these results are doubtful; see the notes after them.", "values": {"electron_mass_mₑ": 5.4, "electron_masses_by_direction_mₑ": {"along a": 2.2, "along c": 14, "along b": "over 50"}, "electron_density_of_states_mass_mₑ": 5.1, "effective_density_of_conduction_states_at_300_K_per_cm3": 2.9e+20, "distance_to_the_next_conduction_band_of_its_spin_eV": 0.0, "hole_mass_mₑ": 8.5, "hole_masses_by_direction_mₑ": {"along a": 3.0, "along c": "over 50", "along b": "over 50"}, "hole_density_of_states_mass_mₑ": 8.7, "effective_density_of_valence_states_at_300_K_per_cm3": 6.5e+20, "distance_to_the_next_valence_band_of_its_spin_eV": 0.0}, "structure": {"cell": {"a": 4.106, "b": 13.793, "c": 14.112}, "sites": [["Li", "4c", 0, 0.1676, 0.25], ["Tl", "4c", 0, 0.8979, 0.25], ["Pu", "8f", 0, 0.3682, 0.5587], ["S", "4a", 0, 0, 0], ["S", "4c", 0, 0.5738, 0.25], ["S", "8f", 0, 0.2577, 0.1073]], "relaxed_in": "r²SCAN", "starting_structure": "a calculated one from the Alexandria database"}, "ground_state": {"method": "r²SCAN", "program": "dft", "energy_above_hull_meV_per_atom": 16, "magnetic_order": "antiferromagnetic"}, "notes_on_the_results": {"notes": ["Electrons: 2.17 mₑ along a, 13.5 along c and 50 along b, with a harmonic mean of 5.41. Their density-of-states mass, with all bands and valleys, is 5.10 mₑ. At the edge's own wavevector, the next band of its spin lies 0.04 eV higher. Among the states within 0.1 eV of the edge, that vertical distance falls to zero.", "Holes: 3.01 mₑ along a, 85 along c and 110 along b, with a harmonic mean of 8.49. Their density-of-states mass, with all bands and valleys, is 8.74 mₑ. At the edge's own wavevector, the next band of its spin lies 0.01 eV lower. Among the states within 0.1 eV of the edge, that vertical distance falls to zero.", "The gap of these bands, 0.67 eV, is well under HSE06's, 1.95, so their edges may be other states than the real ones, or have other shapes.", "The magnetic cell is twice as large as the crystal's primitive cell. That folds the bands, so the next band can be the same one, brought from another wavevector.", "The remaining notes are on the crystal's structure and ground state.", "The ground state's moments on plutonium are the spins alone, without the orbital moments that spin–orbit coupling brings. The real moments on plutonium, and their order, may be quite different, or they may vanish.", "The ground state's band edges weren't searched for again with spin–orbit coupling, so its gap with that may be too wide."], "on_the_method": {"known_error": "We have no test on magnets or on bands as narrow as its electrons' and holes', whose masses depend strongly on the functional, and whose real carriers often hop as small polarons."}}, "run_times": {"this_property": ["r²SCAN single point with band energies, 7 runs (32 atoms, 48 k-points, spin-polarised): from 1.8 min (bands at 24 k-points) to 7.8 min (bands at 160 k-points) on 16 vCPUs, summing to 34 min.", "BoltzTraP2, band interpolation and Boltzmann transport (32 atoms, 42 bands, 208 irreducible k-points): 4 s on 4 vCPUs (AMD EPYC).", "Together these used 9.0 vCPU-hours."]}}